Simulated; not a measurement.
{"formula": "C14H12F12I2N2", "space_group": "P-1", "property": "orbital make-up of the electronic states", "method": {"name": "r²SCAN+rVV10, with Löwdin's projections of the states", "program": "our DFT code", "known_error": "In our tests on 61 crystals, our DFT code and VASP agreed within 0.05 eV on a centre and 1 point on a share nine times in ten, but another choice of orbitals often changes a share by 10 to 60% of itself, and typically moves a centre by 0.1 eV, or by 0.3 for an early metal's d and 0.7 for a metal's p."}, "notes": ["Our DFT code projects the states on free atoms' orbitals, made orthogonal by Löwdin's method, and our own script averages over energy, so counts and shares are approximate.", "A shell's centre is the mean energy of the middle 80% of its filled states, over all its element's atoms, and its marks are the means around their 10% and 90% points. Its count includes its share of the bonds, so a formally empty shell has one too.", "What a shell has below the lowest energy that is counted, as in the 2s bands of N, O and F, is left out, so its count can be short.", "Energies are from the valence-band top, and states are counted down to −12 eV. A shell may have gaps between its marks, so its centre is a mean and needn't be a level. Weight in a distant band can pull a mark far out, and the centre too.", "The shares of the highest filled and the lowest empty state are means over any states that are degenerate with them. Those within 0.3 eV can differ, since a flatter band nearby can outweigh that state.", "The rest of the states lies in shells that aren't named, such as most elements' outer s, or in no orbital, as between the atoms.", "These states are calculated without spin–orbit coupling, which would split I 5p.", "The remaining notes are on the crystal's structure and ground state.", "In a crystal of molecules, the gap in r²SCAN+rVV10 was typically 35 to 45% narrower than by G₀W₀ in our tests.", "With spin–orbit coupling a gap in r²SCAN+rVV10 is usually too narrow, so it needn't be nearer the real one than the gap without."], "structure": {"cell": {"a": 5.076, "b": 9.564, "c": 10.33, "alpha": 78.3, "beta": 78.11, "gamma": 83.32}, "sites": [["C", "2i", 0.0034, 0.092, 0.2793], ["C", "2i", 0.0664, 0.9776, 0.9334], ["C", "2i", 0.1404, 0.0479, 0.1452], ["C", "2i", 0.198, 0.1236, 0.3519], ["C", "2i", 0.2526, 0.6151, 0.2856], ["C", "2i", 0.3853, 0.5142, 0.0604], ["C", "2i", 0.4806, 0.5796, 0.1685], ["H", "2i", 0.1172, 0.9924, 0.656], ["H", "2i", 0.1363, 0.8127, 0.737], ["H", "2i", 0.1957, 0.0602, 0.8722], ["H", "2i", 0.1992, 0.8798, 0.9526], ["H", "2i", 0.2676, 0.1315, 0.0859], ["H", "2i", 0.2739, 0.951, 0.165], ["N", "2i", 0.3591, 0.1495, 0.4059], ["I", "2i", 0.4093, 0.7165, 0.4207], ["F", "2i", 0.0617, 0.7054, 0.2322], ["F", "2i", 0.1394, 0.4946, 0.3515], ["F", "2i", 0.1912, 0.6047, 0.0104], ["F", "2i", 0.2807, 0.3893, 0.1221], ["F", "2i", 0.332, 0.5136, 0.7793], ["F", "2i", 0.4064, 0.2975, 0.8939]], "relaxed_in": "r²SCAN+rVV10", "starting_structure": "a measured one from the Crystallography Open Database"}, "values": {"filled_shells": {"C 2p": {"electrons_per_atom": 2.4, "centre_eV": -5.08, "lower_mark_eV": -9.6, "upper_mark_eV": -1.7}, "H 1s": {"electrons_per_atom": 0.7, "centre_eV": -4.31, "lower_mark_eV": -9.3, "upper_mark_eV": -1.7}, "N 2p": {"electrons_per_atom": 3.5, "centre_eV": -2.51, "lower_mark_eV": -4.2, "upper_mark_eV": -1.5}, "I 5p": {"electrons_per_atom": 4.8, "centre_eV": -0.7, "lower_mark_eV": -3.7, "upper_mark_eV": -0.1}, "F 2p": {"electrons_per_atom": 5.2, "centre_eV": -6.04, "lower_mark_eV": -9.6, "upper_mark_eV": -3.9}}, "shares_within_0.3_eV_of_the_valence_band_top_percent": {"I 5p": 94, "C 2p": 2, "F 2p": 2, "N 2p": 1, "the rest": 1}, "shares_within_0.3_eV_of_the_conduction_band_bottom_percent": {"I 5p": 39, "C 2p": 33, "F 2p": 6, "N 2p": 1, "the rest": 21}, "shares_of_the_highest_filled_state_percent": {"I 5p": 92, "C 2p": 3, "F 2p": 2, "N 2p": 2, "H 1s": 1, "the rest": 1}, "shares_of_the_lowest_empty_state_percent": {"I 5p": 40, "C 2p": 29, "F 2p": 6, "N 2p": 1, "the rest": 23}}, "ground_state": {"method": "r²SCAN+rVV10", "program": "our DFT code", "energy_above_hull_meV_per_atom": 325, "magnetic_order": "none"}, "notes_on_the_results": {"notes": ["The remaining notes are on the crystal's structure and ground state.", "Its volume ends 6% smaller than in the measured structure from which it began. The calculation leaves out thermal and zero-point expansion."]}, "run_times": {"this_property": ["Our DFT code, r²SCAN+rVV10 single point with density of states (42 atoms, 45 k-points, 396-point k-mesh for the density of states): 1.7 min on 16 vCPUs (AMD EPYC)."]}}